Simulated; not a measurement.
{"material": "amorphous SiO₂/largely crystalline HfO₂ with an oxide layer of 75% P and 25% Dy", "family": "dipole layers between amorphous silica and largely crystalline hafnia", "design": {"dopant": "Dy", "codopant": "P", "share": 75}, "added_cations_1e14_per_cm2": {"Dy": 1.81, "P": 5.44}, "method": "Learned potentials made this structure. NEP89 quenched the two films, and PET-MAD relaxed them, and then, with every mass set to 25 u, melted the middle of the stack at 5000 K, held it at 3200 K for 4.5 ps, cooled it to 1400 K in 9 ps and then to 100 K, and relaxed it. r²SCAN in our DFT code at 500 eV (PAW, Γ point, dipole correction) then relaxed it for up to 12 steps, towards 0.12 eV/Å. Atoms tagged 0 stayed where the potentials put them, and those tagged 2 moved as one body. The undoped stacks' and crystalline oxides' values were calculated beforehand in our DFT code, with the same PAW files. A threshold shift is the vacuum step of a blank, which is the same stack with a layer of HfO₂, less this stack's. The learned potential is poor for open 4f shells, so it melted Y in place of Dy, and only the DFT relaxation tells the two apart. There Dy is trivalent, with its 4f electrons held in the core, so their levels are left out of the gap. In trials with P alone, no chain of bonds joined the silica to the hafnia in 3 of 16 cells. The shift of such a cell is that of two separate faces with the oxide between them, and not of a bonded gate stack.", "check_against_measurements": "This method missed its check: for six elements, differences between mean shifts were 0.32 V off, where 0.25 was allowed and predicting no change gives 0.44. That supports a large change's direction, and not its size. The other quantities are unchecked. Measured with Dy alone, in other stacks: about −0.25 V from a 1 nm cap, of which an unknown share reached the interface (Van Elshocht et al., Journal of Vacuum Science and Technology B 27, 209, 2009). No measured shift was compared for P.", "limits": "There is no silicon channel, gate metal or fixed charge, and the layer was put at the interface by hand. The potentials have no explicit long-range electrostatics. PET-MAD's energies favour large dipoles more than r²SCAN's do, so it probably exaggerates differences between layers. The slab's free faces can set its gap. The melt's height is fixed by an assumed volume for each oxide, which the added thickness mostly repeats.", "note": "This is one small glass. Its step scatters from glass to glass by 0.6 to 1.2 V, depending on the layer, so only the mean of many is a prediction. A state's shares are as our DFT code divides it among the atoms, and another division would give other shares.", "caution": "Some of these results are doubtful; see the notes after them.", "zero_of_the_shifts": "The blank only adds HfO₂ to HfO₂, which should shift nothing, yet its vacuum step lies 0.26 ± 0.05 V from that of the stack with no layer, for an unknown cause. So the zero of these shifts is unsure by about that much, and those from the blank were mostly more negative than the measured ones.", "threshold_shift_of_all_cells_V": {"mean": -0.463, "standard_error": 0.103, "cells": 126, "mean_from_the_stack_with_no_layer": -0.189}, "r2SCAN": {"vacuum_step_hafnia_less_silica_eV": 1.11, "slab_gap_eV": 4.113, "highest_filled_state_shares": {"Si": 0.0, "O": 0.94, "Hf": 0.06, "P": 0.0, "Dy": 0.0}, "lowest_empty_state_shares": {"Si": 0.28, "O": 0.7, "Hf": 0.01, "P": 0.0, "Dy": 0.01}, "threshold_shift_V": -1.506, "largest_force_left_eV_per_angstrom": 0.116, "dopants": {"Dy": {"effective_coordination_number": 5.92, "oxygen_bond_angstrom": 2.297, "share_of_its_oxygens_on_Si": 0.0, "share_of_its_oxygens_on_Hf": 0.64}, "P": {"effective_coordination_number": 3.93, "oxygen_bond_angstrom": 1.539, "share_of_its_oxygens_on_Si": 0.04, "share_of_its_oxygens_on_Hf": 0.7}}, "Si_O_Si_bridges": 47, "oxygens_on_one_Si": 2, "O_O_bonds": 0}, "structure_from_the_learned_potentials": {"cell_angstrom": [10.5, 10.5, 31.0], "elements": "Si O O Si Si Si Si O O Si Si O Si O O O O O O Si O O Si O O O O Si O Si O Si O O O O O O Si O O O Si O Si O Si Si O Si O Si Si O O Si O O O O O O O Si O Si O O O O O O O O O O Hf O O O O O O Hf Hf O Hf Hf Hf Hf O Hf O O Hf Hf Hf O O O O O O Hf Hf O O O O O O O Hf O O Hf O O O O O Hf O Hf O O O O O O O Hf O Hf O Hf Hf O O O Hf O Hf Hf O P O O P O P O O P O P O O Dy O O O O P Dy O O O O O", "tags": "11100111110010101000110110011010100010101011100001110010100110110111010111121121121111111211121121112122112111212211122121112212122112112111221111111111111111111111111111", "positions_angstrom": [[1.214, 1.075, 13.752], [6.104, 4.836, 12.851], [3.04, 8.77, 11.846], [3.596, 3.694, 6.605], [5.059, 10.08, 8.425], [7.589, 4.761, 12.109], [1.911, 5.739, 12.716], [7.816, 8.702, 13.439], [10.497, 2.153, 13.424], [1.551, 8.719, 12.526], [6.963, 6.134, 8.192], [6.933, 4.547, 8.483], [9.529, 9.626, 10.988], [4.485, 0.013, 5.215], [2.289, 1.513, 12.614], [4.47, 0.942, 7.729], [3.405, 2.149, 10.388], [0.477, 1.61, 7.872], [4.698, 9.013, 7.277], [1.615, 8.083, 7.064], [3.481, 5.344, 13.004], [10.221, 5.769, 9.354], [4.222, 6.594, 6.558], [10.384, 3.756, 11.219], [7.673, 3.834, 10.808], [10.227, 4.294, 7.214], [6.672, 10.283, 8.592], [4.472, 9.333, 11.352], [4.508, 2.844, 12.681], [5.058, 1.201, 6.212], [8.728, 4.202, 13.142], [3.952, 9.093, 5.813], [9.95, 0.015, 9.708], [4.401, 7.62, 5.277], [2.312, 8.982, 5.855], [0.42, 6.954, 6.991], [1.566, 7.238, 13.224], [8.428, 6.353, 7.49], [4.344, 3.254, 9.644], [5.656, 6.439, 7.3], [0.341, 8.779, 11.441], [4.059, 3.789, 8.153], [3.713, 1.649, 11.922], [4.495, 4.534, 10.679], [7.172, 3.244, 9.368], [4.502, 2.638, 5.761], [7.608, 0.792, 7.693], [0.862, 3.185, 7.689], [8.03, 2.126, 8.564], [7.131, 7.632, 10.955], [1.758, 1.354, 15.245], [0.672, 4.744, 10.198], [9.959, 5.845, 7.73], [2.048, 3.235, 6.589], [8.33, 8.623, 10.598], [10.395, 0.1, 8.126], [6.73, 6.948, 9.56], [1.39, 3.783, 9.116], [3.802, 5.15, 5.957], [4.365, 9.585, 9.764], [4.627, 0.308, 12.012], [8.996, 0.065, 7.263], [0.899, 4.678, 13.432], [4.604, 4.403, 12.304], [0.916, 9.347, 7.865], [10.276, 3.646, 12.841], [5.779, 2.502, 9.661], [5.752, 8.305, 11.601], [6.688, 1.162, 6.376], [1.693, 5.618, 11.101], [2.917, 7.122, 7.473], [7.712, 6.406, 11.935], [4.02, 0.013, 21.826], [1.326, 3.785, 21.241], [9.131, 7.489, 21.959], [6.849, 0.301, 25.785], [1.147, 10.052, 19.477], [4.99, 8.08, 14.983], [8.779, 6.077, 24.145], [7.607, 4.082, 18.11], [3.75, 5.297, 21.158], [10.043, 4.037, 23.404], [8.156, 1.165, 18.61], [9.483, 7.52, 19.884], [6.895, 10.081, 18.279], [5.445, 10.383, 19.609], [3.25, 1.168, 16.449], [5.731, 5.5, 21.135], [0.164, 2.455, 22.309], [5.377, 5.877, 24.655], [1.682, 0.93, 21.012], [5.75, 2.255, 22.822], [2.65, 0.734, 18.37], [3.69, 9.469, 24.613], [5.096, 8.936, 21.034], [10.47, 5.993, 22.756], [7.716, 7.655, 23.439], [3.795, 3.137, 16.85], [4.826, 1.125, 15.068], [2.86, 8.992, 19.932], [6.762, 4.879, 25.629], [3.411, 7.223, 16.733], [0.482, 7.578, 23.909], [5.609, 9.92, 24.595], [1.036, 4.302, 19.215], [9.204, 2.322, 16.609], [7.523, 2.744, 23.696], [6.344, 6.089, 22.9], [10.489, 0.565, 18.041], [6.684, 8.491, 21.936], [2.101, 2.54, 23.53], [4.116, 2.54, 21.578], [2.854, 0.612, 23.358], [6.175, 7.948, 24.765], [4.904, 4.789, 18.529], [8.285, 3.962, 20.011], [3.751, 7.833, 22.319], [6.495, 0.333, 22.978], [4.735, 4.164, 23.632], [0.904, 7.191, 21.231], [3.623, 6.609, 25.157], [2.969, 4.062, 22.58], [5.024, 7.197, 19.982], [2.771, 7.071, 20.63], [8.658, 9.335, 24.056], [10.002, 0.869, 23.5], [10.157, 9.526, 20.771], [9.014, 2.464, 25.735], [2.192, 5.99, 19.089], [1.95, 5.703, 23.123], [4.57, 1.355, 24.182], [1.515, 6.82, 17.365], [9.9, 5.324, 20.184], [8.291, 0.993, 24.616], [9.1, 2.586, 21.208], [10.274, 9.318, 22.833], [8.416, 4.12, 24.83], [0.856, 4.995, 17.322], [0.559, 8.157, 18.669], [7.425, 5.918, 20.076], [2.573, 7.736, 23.913], [1.568, 9.667, 23.661], [7.885, 3.992, 16.204], [3.694, 1.205, 20.109], [5.014, 2.251, 18.81], [6.344, 1.136, 15.155], [1.228, 9.943, 13.536], [0.061, 7.475, 16.073], [4.382, 8.37, 16.351], [6.967, 0.513, 13.834], [9.477, 1.7, 17.966], [8.9, 0.064, 12.199], [6.825, 2.58, 15.223], [8.341, 10.114, 13.642], [7.879, 8.603, 19.066], [4.206, 3.468, 18.304], [9.069, 5.559, 15.546], [8.996, 6.551, 17.874], [6.746, 6.99, 14.401], [9.295, 10.428, 14.704], [8.013, 7.79, 16.008], [6.563, 3.654, 21.159], [10.007, 2.89, 18.857], [9.186, 6.88, 16.368], [6.508, 6.412, 18.083], [5.534, 8.448, 17.403], [6.504, 5.47, 16.02], [6.759, 0.289, 16.357], [2.884, 3.308, 19.153], [3.577, 9.657, 16.374]]}, "structure_after_r2SCAN": {"cell_angstrom": [10.5, 10.5, 31.0], "elements": "Si O O Si Si Si Si O O Si Si O Si O O O O O O Si O O Si O O O O Si O Si O Si O O O O O O Si O O O Si O Si O Si Si O Si O Si Si O O Si O O O O O O O Si O Si O O O O O O O O O O Hf O O O O O O Hf Hf O Hf Hf Hf Hf O Hf O O Hf Hf Hf O O O O O O Hf Hf O O O O O O O Hf O O Hf O O O O O Hf O Hf O O O O O O O Hf O Hf O Hf Hf O O O Hf O Hf Hf O P O O P O P O O P O P O O Dy O O O O P Dy O O O O O", "tags": "11100111110010101000110110011010100010101011100001110010100110110111010111121121121111111211121121112122112111212211122121112212122112112111221111111111111111111111111111", "positions_angstrom": [[1.251, 1.071, 13.743], [6.138, 4.816, 12.804], [3.132, 8.767, 11.891], [3.596, 3.694, 6.605], [5.059, 10.08, 8.425], [7.626, 4.756, 12.096], [1.95, 5.752, 12.693], [7.977, 8.745, 13.385], [10.544, 2.169, 13.41], [1.629, 8.729, 12.539], [6.963, 6.134, 8.192], [6.933, 4.547, 8.483], [9.621, 9.617, 10.974], [4.485, 0.013, 5.215], [2.271, 1.452, 12.521], [4.47, 0.942, 7.729], [3.411, 2.157, 10.353], [0.477, 1.61, 7.872], [4.698, 9.013, 7.277], [1.615, 8.083, 7.064], [3.522, 5.388, 12.971], [10.229, 5.774, 9.348], [4.222, 6.594, 6.558], [10.404, 3.772, 11.212], [7.718, 3.831, 10.793], [10.227, 4.294, 7.214], [6.672, 10.283, 8.592], [4.536, 9.352, 11.356], [4.454, 2.87, 12.659], [5.058, 1.201, 6.212], [8.77, 4.218, 13.133], [3.952, 9.093, 5.813], [9.983, 0.024, 9.695], [4.401, 7.62, 5.277], [2.312, 8.982, 5.855], [0.42, 6.954, 6.991], [1.598, 7.241, 13.205], [8.428, 6.353, 7.49], [4.358, 3.263, 9.641], [5.656, 6.439, 7.3], [0.456, 8.806, 11.407], [4.059, 3.789, 8.153], [3.71, 1.652, 11.889], [4.517, 4.549, 10.658], [7.181, 3.247, 9.372], [4.502, 2.638, 5.761], [7.608, 0.792, 7.693], [0.862, 3.185, 7.689], [8.03, 2.126, 8.564], [7.198, 7.65, 10.941], [1.895, 1.417, 15.173], [0.687, 4.757, 10.195], [9.959, 5.845, 7.73], [2.048, 3.235, 6.589], [8.433, 8.598, 10.58], [10.395, 0.1, 8.126], [6.764, 6.966, 9.552], [1.39, 3.783, 9.116], [3.802, 5.15, 5.957], [4.377, 9.564, 9.759], [4.68, 0.348, 11.963], [8.996, 0.065, 7.263], [0.954, 4.678, 13.402], [4.625, 4.421, 12.286], [0.916, 9.347, 7.865], [10.32, 3.654, 12.835], [5.791, 2.505, 9.66], [5.843, 8.356, 11.581], [6.688, 1.162, 6.376], [1.719, 5.633, 11.076], [2.917, 7.122, 7.473], [7.753, 6.405, 11.914], [4.337, 0.141, 21.704], [1.662, 3.965, 21.126], [9.459, 7.633, 21.839], [7.199, 0.474, 25.67], [1.445, 10.17, 19.357], [5.203, 8.166, 14.853], [9.129, 6.25, 24.03], [7.852, 4.2, 17.994], [4.102, 5.427, 21.017], [10.393, 4.21, 23.288], [8.448, 1.257, 18.462], [9.756, 7.648, 19.776], [7.161, 10.192, 18.153], [5.743, 10.515, 19.48], [3.435, 1.263, 16.332], [6.079, 5.678, 21.054], [0.508, 2.631, 22.201], [5.727, 6.05, 24.539], [1.999, 1.081, 20.858], [6.098, 2.434, 22.713], [2.961, 0.849, 18.249], [4.04, 9.642, 24.498], [5.414, 9.068, 20.916], [10.818, 6.165, 22.662], [8.066, 7.828, 23.323], [4.089, 3.192, 16.72], [4.988, 1.23, 14.915], [3.148, 9.11, 19.803], [7.112, 5.052, 25.513], [3.616, 7.336, 16.589], [0.832, 7.751, 23.794], [5.959, 10.093, 24.479], [1.328, 4.43, 19.096], [9.443, 2.437, 16.466], [7.873, 2.917, 23.58], [6.723, 6.242, 22.799], [10.802, 0.719, 17.892], [6.998, 8.644, 21.824], [2.451, 2.714, 23.414], [4.431, 2.664, 21.482], [3.204, 0.785, 23.242], [6.525, 8.121, 24.65], [5.148, 4.933, 18.33], [8.591, 4.105, 19.891], [4.089, 7.96, 22.187], [6.845, 0.506, 22.862], [5.085, 4.337, 23.516], [1.233, 7.334, 21.11], [3.973, 6.782, 25.041], [3.316, 4.234, 22.47], [5.356, 7.333, 19.846], [3.092, 7.186, 20.502], [9.008, 9.508, 23.941], [10.352, 1.042, 23.385], [10.472, 9.657, 20.656], [9.364, 2.638, 25.619], [2.437, 6.132, 18.964], [2.3, 5.876, 23.007], [4.92, 1.528, 24.066], [1.736, 6.938, 17.242], [10.214, 5.463, 20.039], [8.642, 1.166, 24.5], [9.449, 2.769, 21.089], [10.624, 9.487, 22.73], [8.766, 4.293, 24.714], [1.125, 5.106, 17.186], [0.806, 8.292, 18.53], [7.75, 6.069, 19.952], [2.923, 7.909, 23.797], [1.918, 9.84, 23.546], [8.083, 4.073, 16.097], [4.007, 1.348, 20.004], [5.332, 2.416, 18.723], [6.499, 1.239, 15.036], [1.294, 9.931, 13.561], [0.255, 7.575, 15.94], [4.595, 8.476, 16.222], [7.117, 0.573, 13.727], [9.757, 1.822, 17.823], [9.027, 0.098, 12.149], [7.013, 2.668, 15.079], [8.471, 10.164, 13.593], [8.138, 8.714, 18.926], [4.493, 3.585, 18.165], [9.263, 5.649, 15.441], [9.264, 6.635, 17.776], [6.934, 7.024, 14.35], [9.42, 10.49, 14.658], [8.188, 7.846, 15.956], [6.883, 3.825, 21.05], [10.271, 3.022, 18.704], [9.403, 6.962, 16.274], [6.76, 6.542, 17.989], [5.741, 8.554, 17.273], [6.701, 5.532, 15.915], [6.906, 0.411, 16.247], [3.172, 3.435, 19.012], [3.787, 9.762, 16.211]]}, "notes_on_the_results": {"known_limit": "Where our DFT code holds a lanthanide's 4f shell in the core, it uses pslibrary's PAW files with an added f projector. That projector was set by agreement with VASP, so a repeat in VASP isn't wholly independent. "}, "run_times": ["melt and quench of 2 cells with the learned potential PET-MAD, 64 runs (170 atoms): 3,767 to 6,128 s each on 4 vCPUs (AMD EPYC).", "r²SCAN relaxation in our DFT code, 128 runs (170 atoms): 126 to 942 s each on 16 vCPUs (AMD EPYC, Intel Xeon).", "HSE06 single point in our DFT code, 4 runs (170 atoms): 458 to 932 s each on 16 vCPUs (AMD EPYC, Intel Xeon)."]}